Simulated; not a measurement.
{"formula": "MgCdS2", "space_group": "R3m", "property": "elastic stiffness", "method": {"name": "r²SCAN, from the stresses under strains of about 1% with the atoms relaxed, at 0 K", "program": "dft", "known_error": "In our tests of r²SCAN on semiconductors and insulators without moments, the bulk modulus was typically 6% from the measured one (167 crystals), and the shear modulus 4%, mostly too high (57)."}, "notes": ["The constants are the independent ones, in Voigt's notation, with x along a and y in the plane of a and b.", "The first three moduli are a polycrystal's, as Hill's means of Reuss's and Voigt's bounds, and they give the sound speeds and the Debye temperature. The hydrostatic bulk modulus is a single crystal's, in the limit of zero pressure. The minimum conductivity is Cahill's estimate of what vibrations alone would carry in the same solid fully disordered, at high temperature, and isn't the crystal's.", "An elastically stable crystal can still have unstable vibrations.", "The remaining notes are on the crystal's structure and ground state.", "The gap in r²SCAN is typically 20 to 30% too narrow, by our tests."], "structure": {"cell": {"a": 4.082, "c": 19.971}, "sites": [["Mg", "3a", 0, 0, 0], ["Cd", "3a", 0, 0, 0.4981], ["S", "3a", 0, 0, 0.3707], ["S", "3a", 0, 0, 0.8775]], "relaxed_in": "r²SCAN", "starting_structure": "a calculated one from the Alexandria database"}, "values": {"bulk_modulus_GPa": 59.8, "shear_modulus_GPa": 18.9, "young_modulus_GPa": 51.2, "poisson_ratio": 0.36, "elastically_stable": true, "elastic_constants_GPa": {"C11": 91.5, "C12": 46.9, "C13": 40.9, "C33": 97.8, "C44": 16.3, "C14": -8.5}, "density_g_per_cm3": 3.47, "hydrostatic_bulk_modulus_GPa": 59.8, "bulk_modulus_bounds_GPa": [59.8, 59.8], "shear_modulus_bounds_GPa": [16.6, 21.1], "universal_anisotropy_index": 1.3, "bulk_over_shear_modulus": 3.17, "young_moduli_along_x_y_z_GPa": [53.2, 53.2, 73.6], "linear_compressibilities_along_x_y_z_per_TPa": [5.58, 5.58, 5.55], "longitudinal_sound_speed_km_per_s": 4.95, "transverse_sound_speed_km_per_s": 2.33, "mean_sound_speed_km_per_s": 2.62, "debye_temperature_K": 271, "minimum_lattice_thermal_conductivity_W_per_m_K": 0.64}, "ground_state": {"method": "r²SCAN", "program": "dft", "energy_above_hull_meV_per_atom": 20, "magnetic_order": "none"}, "run_times": {"this_property": ["r²SCAN relaxation in a fixed cell for the elastic constants, 4 runs (4 atoms, 196 k-points): from 15 s to 17 s (both of those: 4 steps) on 4 vCPUs (AMD EPYC), summing to 64 s."]}}